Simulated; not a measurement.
{"formula": "SrYCuSe3", "space_group": "Cmcm", "property": "band gap", "method": {"name": "HSE06, without phonons or spin–orbit coupling, but for the values that name the coupling", "program": "dft", "known_error": "In our tests on 80 compounds of Cu or Ag, HSE06 missed the measured gap by 0.35 eV on average, and was usually too narrow."}, "notes": ["Coordinates of k are in the reciprocal axes of the conventional cell."], "values": {"band_gap_eV": 1.91, "gap_type": "indirect", "valence_top_at": "Γ", "conduction_bottom_at": "zone-boundary point k = (0, 1, 0)", "least_direct_gap_eV": 2.16, "least_direct_gap_at": "zone-boundary point k = (0, 1, 0)", "band_gap_with_spin_orbit_eV": 1.85}, "structure": {"cell": {"a": 4.088, "b": 13.546, "c": 10.622}, "sites": [["Sr", "4c", 0, 0.2487, 0.25], ["Y", "4a", 0, 0, 0], ["Cu", "4c", 0, 0.5284, 0.25], ["Se", "4c", 0, 0.9222, 0.25], ["Se", "8f", 0, 0.3616, 0.5677]], "relaxed_in": "r²SCAN", "starting_structure": "a calculated one, made by putting other elements into a structure from the Materials Project or the Crystallography Open Database and relaxing it with the learned potential PET-OMat"}, "ground_state": {"method": "r²SCAN", "program": "dft", "energy_above_hull_meV_per_atom": 0, "band_gap_eV": 1.37, "magnetic_order": "none"}, "notes_on_the_results": {"notes": ["The gap with spin–orbit coupling is HSE06's, less the 0.06 eV that the coupling takes from the gap in r²SCAN on this structure."]}, "run_times": {"this_property": ["HSE06 single point with band energies (12 atoms, 81 k-points, bands at 5 k-points): 38 s on 16 vCPUs (AMD EPYC).", "r²SCAN+SOC single point with band energies (12 atoms, 48 k-points, with a search for the band edges over many further k-points): 20 s on 16 vCPUs (AMD EPYC).", "Together these used 15 vCPU-minutes.", "Of these, the runs added for a study of the band edges with spin–orbit coupling (methods run: r²SCAN+SOC) used 5.3 vCPU-minutes.", "A calculation may also rest on runs that weren't added for it."]}}